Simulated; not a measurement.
{"formula": "Sr2Cu2SbP", "space_group": "P-6m2", "property": "Mössbauer parameters", "of": {"nucleus": "121Sb"}, "method": {"name": "r²SCAN", "program": "our DFT code", "known_error": "In our tests its isomer shifts missed 16 measured ones by 0.5 mm/s on average, and its quadrupole couplings missed 83 measured ones of various elements, three of them Sb's, by 10% in the median."}, "notes": ["The parameters are for atoms at rest. Velocities are for the γ ray of 37.13 keV. The coupling is eQVzz, for the ground level's tabulated quadrupole moment Q of −543 mb (Stone, IAEA, INDC(NDS)-0833, 2021).", "The isomer shift is against InSb, from the density at the nucleus by a straight line that is fitted to the measured shifts of 16 sites. In our tests that line put InSb itself at +0.47 mm/s, and not at zero. How well it ranks similar crystals hasn't been tested.", "Spin–orbit coupling is left out, which can move the gradients at and beside Sb. In our tests it moved some heavy elements' by next to nothing, and Bi's in Bi₂Se₃ by over half."], "caution": "The crystal's structure or ground state is in some doubt; see the notes after the results.", "values": {"sites": {"Sb": {"isomer_shift_mm_per_s": 2.13, "quadrupole_coupling_mm_per_s": -1.01, "Vzz_1e21_V_per_m2": 2.31, "asymmetry": 0, "Vzz_axis": "along c"}}}, "structure": {"cell": {"a": 4.325, "c": 8.706}, "sites": [["Sr", "2g", 0, 0, 0.2363], ["Cu", "1c", "1/3", "2/3", 0], ["Cu", "1f", "2/3", "1/3", 0.5], ["Sb", "1d", "1/3", "2/3", 0.5], ["P", "1e", "2/3", "1/3", 0]], "relaxed_in": "r²SCAN", "starting_structure": "a calculated one from the Open Quantum Materials Database"}, "ground_state": {"method": "r²SCAN", "program": "our DFT code", "energy_above_hull_meV_per_atom": 52, "magnetic_order": "none"}, "repeats": [{"of": "a Mössbauer calculation", "report": ["Mössbauer parameters of ¹²¹Sb, by VASP in r²SCAN, for the crystal at rest and without moments. Every atom is held where it was in our DFT code's calculation of the quadrupole splitting.", "Sb: quadrupole coupling eQVzz −1.04 mm/s, from Vzz = +2.38 along c and η = 0.", "Vzz is in 10²¹ V/m², and the coupling is for Q = −543 mb.", "Spin–orbit coupling is left out, which can move the gradients at and beside Sb.", "By ABINIT in r²SCAN, with every atom held where it was in our DFT code's calculation, the isomer shift of ¹²¹Sb is +2.34 mm/s at Sb. ABINIT freezes the core electrons, so it has a straight-line calibration of its own, which misses 16 measured sites by 0.62 mm/s on average.", "ABINIT's shift is for our DFT code's structure, and comes from a line of its own, fitted to nearly the same measured crystals. The number of sites follows from the structure, which the repeat holds, so it isn't checked."]}], "notes_on_the_results": {"notes": ["By Löwdin's projections, Sb's valence shell holds 1.47 s and 4.13 p electrons, of which the p orbital along the axis of Vzz holds 1.41 electrons, and the two across it 1.36 each on average. These counts move charge from anions to cations, so they compare only between sites with like neighbours, and to about 0.03 electron. In our tests an imbalance of under 0.2 electron followed the gradient poorly. In a few test crystals an s electron was worth about −19 mm/s of shift, and a p electron +1.", "The remaining notes are on the crystal's structure and ground state.", "The ground state's bands, in r²SCAN, touch or overlap only slightly, and that functional can close a real gap."]}, "run_times": {"this_property": ["Our DFT code, r²SCAN single point with electric field gradients (6 atoms, 3,610 k-points): 12 s on 16 vCPUs (AMD EPYC).", "Our DFT code, r²SCAN single point with electric field gradients (6 atoms, 1,800 k-points): 30 s on 4 vCPUs (AMD EPYC).", "Our DFT code, r²SCAN single point (6 atoms, 864 k-points): 26 s on 4 vCPUs (AMD EPYC).", "Together these used 6.9 vCPU-minutes."]}}